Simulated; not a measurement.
{"formula": "MgIn2Se4", "space_group": "Fd-3m", "property": "effective masses", "method": {"name": "r²SCAN+rVV10 without spin–orbit coupling or phonons, as the bare bands' conductivity masses, averaged over each edge's carriers at 300 K", "program": "The DFT code and BoltzTraP2 26.3.1", "known_error": "In our tests against HSE06 with spin–orbit coupling, r²SCAN's mean masses were 8% off for the electrons of 12 semiconductors and 13% off for the holes of nine, which were mostly too light."}, "notes": ["The distance to the next band is the least at one k-point, among the states within 0.1 eV of the edge.", "Spin–orbit coupling on its heavy atoms can change the masses markedly.", "Spin–orbit coupling splits a degenerate valence top, and in our tests on nine cubic crystals made the holes' density-of-states mass 1.8 times lighter.", "The remaining notes are on the crystal's structure and ground state.", "The gap in r²SCAN+rVV10 is typically 20 to 30% too narrow, by our tests."], "caution": "The crystal's structure or ground state is in some doubt; see the notes after the results.", "structure": {"origin_choice": 2, "cell": {"a": 11.287}, "sites": [["Mg", "8a", 0.125, 0.125, 0.125], ["In", "16d", 0.5, 0.5, 0.5], ["Se", "32e", 0.257, 0.257, 0.257]], "relaxed_in": "r²SCAN+rVV10", "starting_structure": "a calculated one from the Alexandria database"}, "values": {"electron_mass_mₑ": 0.33, "electron_density_of_states_mass_mₑ": 0.8, "effective_density_of_conduction_states_at_300_K_per_cm3": 1.8e+19, "conduction_bottom_at": "Γ", "distance_to_the_next_conduction_band_eV": 0.0, "hole_mass_mₑ": 1.5, "hole_density_of_states_mass_mₑ": 6.7, "effective_density_of_valence_states_at_300_K_per_cm3": 4.4e+20, "valence_top_at": "Γ", "distance_to_the_next_valence_band_eV": 0.0}, "ground_state": {"method": "r²SCAN+rVV10", "program": "dft", "energy_above_hull_meV_per_atom": 10, "magnetic_order": "none"}, "notes_on_the_results": {"notes": ["Four bands meet at the conduction bottom, to within 5 meV.", "Three bands meet at the valence top, to within 5 meV.", "The remaining notes are on the crystal's structure and ground state.", "The crystal lies 10 meV per atom above another structure of this formula, one from the Materials Project in space group P-1."]}, "run_times": {"this_property": ["r²SCAN+rVV10 single point with band energies (14 atoms, 3×3×3 k-mesh, bands at 16 k-points): 9 s on 4 vCPUs (AMD EPYC).", "r²SCAN+rVV10 single point with band energies, 5 runs (14 atoms, 3×3×3 k-mesh): from 10 s (bands at 91 k-points) to 26 s (bands at 320 k-points) on 16 vCPUs (AMD EPYC), summing to 91 s.", "BoltzTraP2, band interpolation and Boltzmann transport (14 atoms, 12 bands, 410 irreducible k-points): 10 s on 4 vCPUs (AMD EPYC).", "Together these used 26 vCPU-minutes."]}}